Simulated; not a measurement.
{"title": "Electromigration: the electrons' wind on dissolved Mn as it jumps into a vacancy of Au", "method": "Plane-wave PAW DFT, at 570 eV with a Fermi–Dirac smearing of 0.1 eV and no spin–orbit coupling, in a cell of 64 sites at the cold lattice. r²SCAN relaxed this named jump's ends, from shaken starts, and its path, by a nudged elastic band of five images, and searched its start and top for lower electronic states. Other routes through the crystal weren't searched here. On a spline through that band, and with no further relaxation, 19 images (half of them by symmetry) gave self-consistent Hamiltonians on 4×4×4 k-points, which the program projected on s, p and d orbitals on 2×2×2. The highest energy is that of a parabola through the top three. The wind is from our own script, and not from that program. It sets each Hamiltonian into the infinite crystal, solves for the scattered waves at the Fermi level (broadened by 0.06 eV) to all orders, fills them as a current would with one relaxation time for all, in both spins, and sums their work on the atom and its yielding neighbours. Between images it interpolates the Hamiltonians by a cubic, and takes more points of that wherever the force peaks. PBEsol and RPBE take the same path, scaled to each one's own volume of the crystal, and start from the same spin state. This is a jump in the bulk, whereas atoms in a thin line mostly move along its boundaries and faces.", "our tests": "From cells of 64 sites to ones of 108 or 125, r²SCAN's K changed by 1 to 11% for the own atoms of Al, Cu and Mo, by 9 µΩ·cm (over half of a value near zero) for Rh's, and by 40% for Ni in NiAl. From about 100 sites to twice as many, it changed by 7% for that jump and by 4% for one of Al in CuAl2. Twice as many images changed it by 2% or less for Mn in Cu and Nb in Al3Nb, by 3 and 12 µΩ·cm (17% and nearly all, of values near zero) for Ir in IrAl and Rh in RhSi, and by 6 to 48% for Co in Cu, Rh, Ir, W and Co2Si, whose electronic state seems to switch on the way. A band of 11 images changed it by at most 5% in five crooked jumps, and twice the broadening raised Mo's by 11%. On unrelaxed jumps in PBEsol, a rough second route through the program's own linear response gave the force at the top within about 15% in Cu and Al and 35% in Mo. The single relaxation time is untested, and matters most where electrons and holes nearly cancel.", "lab check": "This method missed its lab check. Against 14 firmly measured effective charges times resistivities, nearly all in noble or simple metals, the main method had the wrong sign in 1 (sodium, whose cold cell distorted), and erred by a factor of 1.7 on average, with a wrong sign counted as tenfold. Against 14 less certain ones it had the wrong sign in 4, and the factor was 3.3. In transition metals its sign was wrong in 3 of 4. Most measurements include the direct force, and laboratories differ severalfold. We found none for Ru, Mo, Rh, Ir, W or a compound.", "host": {"formula": "Au", "structure": "fcc", "space group": "Fm-3m (225)", "a, b and c in r²SCAN, Å": [4.124, 4.124, 4.124]}, "jump": {"sites": "from the Au site to another", "length, Å": 2.92, "in units of a, b and c": [0.0, 0.5, 0.5]}, "result": {"about": "K is the current's work over the whole jump, divided by the jump's length, the charge e and the current density. It's negative where the atom is pushed along the electrons' flow, towards the anode, and K over the metal's resistivity is the wind's part of this jump's effective charge Z*. The field's direct force isn't in it. An element's measured Z* combines all the jumps that carry it through the crystal, and a solute's also has the flow of vacancies around it.", "the wind's coefficient K, in µΩ·cm, for a current along the jump": {"r²SCAN": -17, "PBEsol": -25, "RPBE": -28}, "K with the Fermi level 0.05 eV lower and higher, in r²SCAN": [-16, -18], "direction": "The direction is uncertain, as a value lies within 20 µΩ·cm of zero or changes sign with the Fermi level.", "the size of its mean force at 10 MA/cm², in r²SCAN, eV/µm": 0.017, "the highest energy over the start, with no current, eV": {"r²SCAN": 0.55, "PBEsol": 0.69, "RPBE": 0.55}, "rates": {"about": "The common logarithm of (kT/h) exp(−E/kT), per second, for this jump once the vacancy is there, with the highest energy as E. The prefactor is assumed, so it may be a power of ten or two off. In our tests, larger cells changed such barriers by up to 7%, or by up to about 2.5 powers of ten at 105 °C.", "105 °C": {"r²SCAN": 5.6, "PBEsol": 3.7, "RPBE": 5.6}, "400 °C": {"r²SCAN": 9.0, "PBEsol": 8.0, "RPBE": 9.0}}}, "along the path, in r²SCAN": {"the atom's progress along the jump at each image, Å": [0.04, 0.16, 0.29, 0.43, 0.59, 0.76, 0.93, 1.11, 1.28, 1.46, 1.63, 1.81, 1.98, 2.16, 2.33, 2.48, 2.63, 2.75, 2.88], "energy at each image, eV": [0.0, 0.02, 0.07, 0.14, 0.24, 0.34, 0.43, 0.5, 0.54, 0.55, 0.54, 0.5, 0.43, 0.34, 0.24, 0.14, 0.07, 0.02, 0.0], "K in each stretch between images, µΩ·cm": [-32, -26, -19, -13, -11, -13, -16, -17, -18, -18, -17, -16, -13, -12, -13, -19, -26, -32], "its nearest atoms in r²SCAN, Å": {"at the start": ["4 Au at 2.82", "2 Au at 2.86", "4 Au at 2.90", "1 Au at 2.91"], "at the top": ["4 Au at 2.63", "2 Au at 3.06", "2 Au at 3.07"]}, "its moment at each image, μB": [4.4, 4.4, 4.4, 4.4, 4.4, 4.5, 4.5, 4.5, 4.5, 4.5, 4.5, 4.5, 4.5, 4.5, 4.4, 4.4, 4.4, 4.4, 4.4], "the whole defect's resistivity, µΩ·cm per at.%": {"by our script, with Ziman's formula, along the jump": {"at the start": 3.17, "at the middle image": 2.76}, "at the start, as a mean over directions": {"by that formula": 3.99, "by the program's own solver, in r²SCAN": 3.81}}}, "series": ["The electrons' wind on dissolved Mn in conductors for wiring", "The electrons' wind on atoms that jump 2.92 Å into a vacancy of Au"], "structures, in r²SCAN": {"crystal": {"primitive vectors, Å": [[0.0, 2.0622, 2.0622], [2.0622, 0.0, 2.0622], [2.0622, 2.0622, 0.0]], "atoms, Å": ["Au 0 0 0"], "supercell, in primitive vectors": [[4, 0, 0], [0, 4, 0], [0, 0, 4]]}, "the jump's two sites, Å": [[0.0, 0.0, 0.0], [0.0, 2.0622, 2.0622]], "the atom and its nearest at the start, from its first site": ["Mn -0.001 0.027 0.027", "Au -1.978 0.056 2.034", "Au 1.98 2.033 0.053", "Au 1.982 0.051 2.036", "Au -1.982 2.037 0.05", "Au -0.001 -2.014 2.037", "Au 0 2.035 -2.016", "Au -2.041 -2.029 0.008", "Au 2.04 0.005 -2.027", "Au 2.04 -2.029 0.009", "Au -2.041 0.009 -2.031", "Au -0.001 -2.028 -2.027", "Au 0.002 4.082 0.05", "Au 0.001 0.052 4.083", "Au -4.118 0.007 0.003", "Au 4.118 0.006 0.008", "Au -0.004 -4.128 0.002", "Au 0.001 0.002 -4.128"], "the atom and its nearest at the top, from its first site": ["Mn 0 1.031 1.031", "Au 2.192 2.056 0.004", "Au -2.192 0.006 2.058", "Au 2.192 0.002 2.059", "Au -2.192 2.06 0.003", "Au -0.002 -1.89 1.954", "Au 0.002 3.952 0.108", "Au 0.001 1.952 -1.893", "Au -0.001 0.11 3.955", "Au -2.05 -1.998 0.002", "Au 2.05 4.06 2.06", "Au 2.048 -1.999 0.002", "Au -2.048 4.061 2.06", "Au 2.05 0 -1.997", "Au -2.051 2.062 4.06", "Au -2.05 0.004 -2.002", "Au 2.05 2.058 4.064", "Au 0 -1.997 -1.997", "Au 0 4.059 4.06"]}, "run_times": ["r²SCAN relaxation of the perfect crystal (1 atoms): 6 s on 8 vCPUs (AMD EPYC).", "r²SCAN relaxations and nudged elastic band in the DFT code (63 atoms): 5,078 s on 16 vCPUs (Intel Xeon).", "r²SCAN single points along a jump, with their models in local orbitals, in the DFT code (63 atoms): 2,257 s on 16 vCPUs (AMD EPYC).", "PBEsol stresses of the perfect crystal, for its volume, in the DFT code (1 atoms): 8 s on 8 vCPUs (AMD EPYC).", "PBEsol single points along a jump, with their models in local orbitals, in the DFT code (63 atoms): 4,059 s on 16 vCPUs (Intel Xeon).", "RPBE stresses of the perfect crystal, for its volume, in the DFT code (1 atoms): 7 s on 8 vCPUs (AMD EPYC).", "RPBE single points along a jump, with their models in local orbitals, in the DFT code (63 atoms): 2,120 s on 16 vCPUs (AMD EPYC).", "r²SCAN residual resistivity in the DFT code (63 atoms): 270 s on 16 vCPUs (Intel Xeon 6975P-C)."]}